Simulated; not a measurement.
{"formula": "Ba2Eu(AsO4)2", "space_group": "R-3m", "property": "relaxed structure and formation energy", "method": {"name": "r²SCAN", "program": "dft", "known_error": "On oxides and halides in our tests, it missed measured formation enthalpies by 0.07 eV per atom and volumes by 1% on average. Its competing phases and elements may have used any of our builds. Put on one zero, their energies agreed within 0.13 meV per atom in nine of ten, but about one magnetic run in fifty ended in another state."}, "notes": ["A learned potential took the relaxation's first steps, and DFT finished it. No distortion of lower symmetry was looked for, except any that an order of spins or orbitals brings, so the crystal may be unstable against one.", "The hull is built from a list of measured and predicted phases of these elements, in the same method. Most of those were relaxed by a learned potential and then loosely by DFT, which in a few left the potential's cell as it was.", "A label such as O1 counts that element's sites, in the structure's order.", "Our list of phases has no other structure of this formula, so none was compared.", "r²SCAN can make the volume of a compound of divalent Eu 5% too small.", "r²SCAN can choose the wrong magnetic order, or give one to a crystal that really has none."], "caution": "Some of these results are doubtful; see the notes after them.", "values": {"formation_energy_eV_per_atom": -2.484, "energy_above_hull_meV_per_atom": 42, "cohesive_energy_eV_per_atom": 5.15, "band_gap_eV": 0.36, "gap_is_direct": true, "least_direct_gap_eV": 0.36, "density_g_per_cm3": 5.89, "volume_Å3_per_atom": 15.29, "magnetic_order": "ferromagnetic", "kind_of_order_is_decided_in_this_method": false, "net_moment_μB_per_formula_unit": 7.0, "dimensions_of_bonding": 3, "is_polar": false, "nearest_neighbours_Å": {"As–O": 1.67, "Ba–O": 2.51, "Eu–O": 2.66}, "neighbours": {"Ba": "10 O (1 at 2.51, 3 at 2.83 and 6 at 2.94 Å)", "Eu": "12 O (6 at 2.66 and 6 at 3.31 Å) [distorted EuO₁₂ icosahedron]", "As": "4 O (1 at 1.67 and 3 at 1.70 Å) [AsO₄ tetrahedron]", "O1": "1 As at 1.67 Å, 1 Ba at 2.51 Å and 3 Eu at 3.31 Å", "O2": "1 As at 1.70 Å, 1 Eu at 2.66 Å and 3 Ba (1 at 2.83 and 2 at 2.94 Å)"}, "shortest_distances_of_other_pairs_Å": {"Eu–As": 3.62, "Ba–Ba": 3.67}, "lowest_mixture_of_other_formulas": [{"formula": "Ba3(AsO4)2", "space_group": "R-3m", "share_of_atoms": 0.667, "formation_energy_eV_per_atom": -2.524, "structure_is_from": "the Materials Project"}, {"formula": "Eu2O(AsO4)", "space_group": "C2/c", "share_of_atoms": 0.176, "formation_energy_eV_per_atom": -2.647, "structure_is_by_analogy": true}, {"formula": "Eu2As2O7", "space_group": "P1", "share_of_atoms": 0.081, "formation_energy_eV_per_atom": -2.333, "structure_is_by_analogy": true}, {"formula": "Eu5As4O12", "space_group": "P-1", "share_of_atoms": 0.077, "formation_energy_eV_per_atom": -2.471, "structure_is_from": "our own calculations"}], "energy_above_that_mixture_meV_per_atom": 42}, "structure": {"cell": {"a": 5.724, "c": 21.011}, "sites": [["Ba", "6c", 0, 0, 0.2046], ["Eu", "3a", 0, 0, 0], ["As", "6c", 0, 0, 0.4036], ["O", "6c", 0, 0, 0.3239], ["O", "18h", 0.1617, 0.8383, 0.5696]], "relaxed_in": "r²SCAN", "before_relaxation": {"source": "a calculated one from the Open Quantum Materials Database", "space_group": "R-3m", "cell": {"a": 5.642, "c": 20.906}, "sites": [["Ba", "6c", 0, 0, 0.2026], ["Eu", "3a", 0, 0, 0], ["As", "6c", 0, 0, 0.402], ["O", "6c", 0, 0, 0.3211], ["O", "18h", 0.1663, 0.8337, 0.571]]}}, "notes_on_the_results": {"notes": ["The lowest orders that were compared lie within 1 meV per magnetic atom of each other, so in this method the crystal would order only below about 10 K, if at all, unless other pairs of spins couple more strongly.", "Through its 10 O, Ba shares faces with 3 Ba and 4 Eu, edges with 3 As, and corners with 6 Ba and 4 As. Through its 12 O, Eu shares faces with 8 Ba, and edges with 6 Eu and 6 As. Through its 4 O, As shares edges with 3 Ba and 3 Eu, and corners with 4 Ba.", "The formation energy is relative to bcc Ba, distorted bcc Eu (antiferromagnetic in r²SCAN), black As (not its usual form) and O₂ molecules.", "The magnetic order is undecided, since the lowest states are too close to rank with confidence.", "The gap depends on the order: in r²SCAN and on the same k-points, another state, with opposed spins and no net moment, has a gap that is 0.06 eV wider.", "The band gap is direct, at Γ. Both edges of the gap belong to the majority spin. The valence bands are as high at the zone-boundary point k = (0.5, 0, 0.5), to within 0.01 eV. r²SCAN puts europium's filled 4f states too high, so the real gap may be much wider than r²SCAN's. Here k is in the reciprocal axes of the conventional cell."]}, "run_times": {"relaxation_and_ground_state": ["The learned potential PET-OMat, first guess at the structure, which DFT may not use (13 atoms): 6 s on 4 vCPUs (AMD EPYC).", "r²SCAN single point, 7 runs (spin-polarised): from 16 s (13 atoms, 128 k-points, light settings) to 35 s (13 atoms, 256 k-points) on 4 vCPUs (Intel Xeon), summing to 2.6 min.", "r²SCAN single point, 3 runs (26 atoms, spin-polarised): from 13 s (64 k-points, light settings) to 17 s (98 k-points) on 16 vCPUs (Intel Xeon), summing to 45 s.", "r²SCAN relaxation (13 atoms, 108 k-points, spin-polarised, 7 steps): 23 s on 16 vCPUs (Intel Xeon).", "r²SCAN single point with band energies, 2 runs (13 atoms, 196 k-points, spin-polarised): 6 s (bands at 21 k-points) and 19 s (bands at 91 k-points) on 16 vCPUs.", "Together these used 36 vCPU-minutes."]}}